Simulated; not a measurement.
{"formula": "ZnS2O6F2", "space_group": "P-3", "property": "quasiparticle band gap", "method": {"name": "G₀W₀ from r²SCAN with the DFT code's correction for the incomplete basis and the self-energy's off-diagonal terms, without phonons or spin–orbit coupling, but for the values that name the coupling", "program": "The DFT code, with the basis correction and the off-diagonal terms from", "known_error": "In our tests on 8 compounds of Zn, G₀W₀ from r²SCAN with the basis correction and the self-energy's diagonal alone missed 4 measured band gaps by 0.3 eV on average (by 11% in the median) and by 0.6 at worst, and was too wide in 3 and too narrow in 1. It lay from 0.13 eV below to 1.20 eV above the 4 measured optical gaps, which excitons can lower, and differed from them by 18% in the median. Spin–orbit coupling was included in those tests. This record also has the off-diagonal terms, which usually narrow the gaps of Zn's oxides. With them and with spin–orbit coupling, in 3 compounds of Zn, G₀W₀ from r²SCAN missed 3 measured band gaps by 0.2 eV on average (by 9% in the median) and by 0.3 at worst, and was too wide in 2 and too narrow in 1."}, "notes": ["For the gap with spin–orbit coupling, each band edge is moved as the coupling moves it in r²SCAN.", "Excitons absorb light below this gap: by some tens of meV in a covalent semiconductor, by up to several tenths of an eV in an oxide, and by 1 to 4 eV where molecular ions or separate groups, such as NO₂⁻ or VO₄³⁻, hold them."], "structure": {"cell": {"a": 4.936, "c": 6.68}, "sites": [["Zn", "1a", 0, 0, 0], ["S", "2d", "1/3", "2/3", 0.2323], ["O", "6g", 0.0656, 0.3668, 0.1819], ["F", "2d", "1/3", "2/3", 0.4653]], "relaxed_in": "r²SCAN+rVV10", "starting_structure": "a calculated one from the Alexandria database"}, "values": {"band_gap_eV": 9.33, "gap_type": "indirect", "valence_top_at": "M", "conduction_bottom_at": "Γ", "least_direct_gap_eV": 10.09, "least_direct_gap_at": "Γ", "numerical_error_eV": 0.25, "quasiparticle_weight_at_valence_top": 0.82, "quasiparticle_weight_at_conduction_bottom": 0.87, "gap_between_the_same_states_in_r²SCAN_eV": 5.97, "gap_between_the_same_states_with_bare_exchange_eV": 17.1, "band_gap_with_spin_orbit_eV": 9.33, "least_direct_gap_with_spin_orbit_eV": 10.09}, "ground_state": {"method": "r²SCAN+rVV10", "program": "dft", "energy_above_hull_meV_per_atom": 0, "band_gap_eV": 5.92, "magnetic_order": "none"}, "notes_on_the_results": {"notes": ["G₀W₀ starts from r²SCAN without rVV10, whose gap on this structure is 5.97 eV.", "On 36 k-points, with the screening and the empty bands cut off at 100 eV, G₀W₀'s gap is an unconverged 9.07 eV between the two states that form the edges with the basis correction, but before the bands mix. Extrapolating the mesh, from 24 and 36 points, changes that by −0.03 eV. The DFT code's own correction for the incomplete basis, taken from two further runs on that finer mesh, one without it and one with it and with the program's own choice of bands and screening cutoff, changes it by +0.39 eV. The self-energy's off-diagonal terms, which let the bands mix, are from one more run on that mesh, and change the gap by −0.10 eV. The numerical error is about ±0.25 eV, mostly from the basis. The basis's share of that error isn't measured for this crystal, but is taken as 40% of the correction, and at least 0.25 eV. That of the mixing isn't estimated, and is left out.", "Leaving out phonons usually makes so wide a gap wider than the real one, but G₀W₀ itself can fall short here, and the two errors then partly cancel: against measured gaps with the phonons' narrowing removed, G₀W₀ from r²SCAN (with an extrapolated basis) was 0.3 eV too narrow in MgO and 0.9 in LiF.", "Where r²SCAN mixes Zn's filled 3d levels into the valence top, the off-diagonal terms can undo part of that and raise the top, though no second code has checked by how much.", "The weights Z, the gaps between the same states and any remark on the bands' order are for the states before they mix.", "The compact d levels of Zn converge very slowly with the basis in GW, so where they form a band edge, the gap rests on the DFT code's correction for that basis, and may be off by a few tenths of an eV. Its accuracy isn't established for Zn, where the error may be larger.", "Spin–orbit coupling changes r²SCAN's gap by under 0.02 eV.", "The quasiparticle equation is linearised, but for the off-diagonal terms' effect, which is the difference between its roots with and without them. The weights Z are from the runs without the basis correction.", "The DFT code gives the quasiparticle levels and their correction for the basis, and our own scripts extrapolate them in k-points and interpolate them onto a denser mesh of k-points."]}, "run_times": {"this_property": ["G₀W₀@r²SCAN quasiparticle energies with their ground state, 2 runs (11 atoms, 357 bands, 100 eV screening cutoff): 9 s (24 k-points) and 11 s (36 k-points) on 4 vCPUs (AMD EPYC).", "r²SCAN+rVV10 single point with band energies, 2 runs (11 atoms, 81 k-points): 3 s (bands at 1 k-point) and 7 s (bands at 10 k-points) on 4 vCPUs (AMD EPYC).", "G₀W₀@r²SCAN quasiparticle energies without the basis correction, with their ground state (11 atoms, 36 k-points, 357 bands, 100 eV screening cutoff): 53 s on 4 vCPUs (Intel Xeon).", "G₀W₀@r²SCAN quasiparticle energies with the basis correction, with their ground state (11 atoms, 36 k-points, 231 bands, 101 eV screening cutoff): 53 s on 4 vCPUs (Intel Xeon).", "G₀W₀@r²SCAN quasiparticle energies with the basis correction and off-diagonal terms, with their ground state (11 atoms, 36 k-points, 231 bands, 101 eV screening cutoff): 33 s on 4 vCPUs (Intel Xeon).", "r²SCAN single point, 2 runs (11 atoms): 5 s (81 k-points) and 9 s (288 k-points) on 4 vCPUs (AMD EPYC).", "r²SCAN single point with band energies, 2 runs (11 atoms, 81 k-points): 7 s (bands at 26 k-points) and 9 s (bands at 88 k-points) on 4 vCPUs (AMD EPYC).", "r²SCAN+SOC single point with band energies (11 atoms, 81 k-points, with a search for the band edges over many further k-points): 9 s on 16 vCPUs (AMD EPYC).", "r²SCAN single point with band energies (11 atoms, 81 k-points, bands at 1 k-point): 5 s on 4 vCPUs (AMD EPYC).", "Together these used 16 vCPU-minutes."]}}